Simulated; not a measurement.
{"formula": "SrRh2GeSi", "space_group": "P4/nmm", "property": "relaxed structure and formation energy", "method": {"name": "r²SCAN", "program": "dft", "known_error": "On alloys and other crystals with few anions or none in our tests, it missed measured formation enthalpies by 0.05 eV per atom and volumes by 1.5% on average. Its competing phases and elements may have used any of our builds. Put on one zero, their energies agreed within 0.13 meV per atom in nine of ten, but about one magnetic run in fifty ended in another state."}, "notes": ["A learned potential took the relaxation's first steps, and DFT finished it. No distortion of lower symmetry was looked for, except any that an order of spins or orbitals brings, so the crystal may be unstable against one.", "The hull is built from a list of measured and predicted phases of these elements, in the same method. Most of those were relaxed by a learned potential and then loosely by DFT, which in a few left the potential's cell as it was.", "In our tests the cohesive energies of 22 transition metals missed by 0.4 eV per atom on average, and a compound carries its elements' errors in proportion.", "The states at the Fermi level are averaged over about 0.1 eV.", "A label such as Rh1 counts that element's sites, in the structure's order.", "The formation energy is relative to fcc Sr (ferromagnetic in r²SCAN, unlike the real metal; the moments lower that metal by about 8 meV per Sr atom), fcc Rh, diamond Ge and diamond Si."], "values": {"formation_energy_eV_per_atom": -0.83, "energy_above_hull_meV_per_atom": 92, "cohesive_energy_eV_per_atom": 5.07, "band_gap_eV": 0.0, "states_at_fermi_level_per_eV_per_atom": 0.44, "unenhanced_sommerfeld_coefficient_mJ_per_K2_per_mol_of_atoms": 1.04, "density_g_per_cm3": 7.25, "volume_Å3_per_atom": 18.06, "magnetic_order": "none", "dimensions_of_bonding": 3, "is_polar": false, "nearest_neighbours_Å": {"Rh–Si": 2.44, "Rh–Ge": 2.51, "Sr–Rh": 3.22}, "neighbours": {"Sr": "8 Rh (4 at 3.22 and 4 at 3.28 Å), 4 Ge at 3.27 Å and 4 Si at 3.28 Å [1 more Si at 3.68 Å]", "Rh1": "4 Si at 2.44 Å, 4 Rh at 3.01 Å and 4 Sr at 3.28 Å", "Rh2": "1 Si at 2.46 Å, 4 Ge at 2.51 Å and 4 Sr at 3.22 Å", "Ge": "4 Rh at 2.51 Å, 4 Ge at 3.01 Å and 4 Sr at 3.27 Å [distorted cuboctahedron]", "Si": "5 Rh (4 at 2.44 and 1 at 2.46 Å) and 4 Sr at 3.28 Å [1 more Sr at 3.68 Å]"}, "shortest_distances_of_other_pairs_Å": {"Si–Si": 3.83}, "lowest_mixture_of_other_formulas": [{"formula": "SrRh2Ge2", "space_group": "I4/mmm", "share_of_atoms": 0.5, "formation_energy_eV_per_atom": -0.85, "structure_is_from": "the Materials Project"}, {"formula": "SrRh2Si2", "space_group": "I4/mmm", "share_of_atoms": 0.5, "formation_energy_eV_per_atom": -0.983, "structure_is_by_analogy": true}], "energy_above_that_mixture_meV_per_atom": 86}, "structure": {"origin_choice": 2, "cell": {"a": 4.257, "c": 9.966}, "sites": [["Sr", "2c", 0.25, 0.25, 0.2504], ["Rh", "2a", 0.75, 0.25, 0], ["Rh", "2c", 0.25, 0.25, 0.6343], ["Ge", "2b", 0.75, 0.25, 0.5], ["Si", "2c", 0.25, 0.25, 0.8809]], "relaxed_in": "r²SCAN", "before_relaxation": {"source": "a calculated one from the Open Quantum Materials Database", "space_group": "P4/nmm", "origin_choice": 2, "cell": {"a": 4.284, "c": 10.042}, "sites": [["Sr", "2c", 0.25, 0.25, 0.2503], ["Rh", "2a", 0.75, 0.25, 0], ["Rh", "2c", 0.25, 0.25, 0.6355], ["Ge", "2b", 0.75, 0.25, 0.5], ["Si", "2c", 0.25, 0.25, 0.8805]]}}, "notes_on_the_results": {"notes": ["The crystal lies 92 meV per atom above another structure of this formula, one from OQMD in space group I4mm. That structure has a formation energy of −0.921 eV per atom and 18.5 Å³ per atom, and is listed with 5 atoms in its primitive cell. On its own mesh of k-points, that structure's gap is zero in r²SCAN.", "No lower state came from starting with parallel or opposed spins."]}, "run_times": {"relaxation_and_ground_state": ["The learned potential PET-MAD, first guess at the structure, which DFT may not use (10 atoms): 12 s on 4 vCPUs (AMD EPYC).", "r²SCAN single point, 8 runs (10 atoms): from 11 s (192 k-points, light settings) to 33 s (192 k-points, spin-polarised, light settings) on 4 vCPUs (Intel Xeon), summing to 2.5 min.", "r²SCAN single point, 4 runs (20 atoms, spin-polarised, light settings): from 9 s (98 k-points) to 24 s (96 k-points) on 16 vCPUs (Intel Xeon), summing to 63 s.", "r²SCAN relaxation (10 atoms, 216 k-points, 6 steps): 26 s on 4 vCPUs (Intel Xeon).", "r²SCAN relaxation (10 atoms, 486 k-points, 5 steps): 9 s on 16 vCPUs (AMD EPYC).", "r²SCAN single point with band energies (10 atoms, 256 k-points, bands at 126 k-points): 9 s on 16 vCPUs (Intel Xeon).", "Together these used 34 vCPU-minutes."]}}